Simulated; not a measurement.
{"material": "TaPd₃ on 6H-SiC(0001)", "family": "contacts to silicon carbide", "design": {"semiconductor": "6H-SiC", "face": "(0001)", "contact": "TaPd3"}, "name": "TaPd₃ on 6H-SiC(0001)", "semiconductor": "6H-SiC", "semiconductor_face": "(0001)", "contact": "TaPd3", "contact_structure": "relaxed from COD 1523443", "contact_space_group": "I4/mmm", "spin": "none, so any magnetic order is left out", "terminating_element": null, "segregated_element": null, "method": "Periodic cells of alternating semiconductor and contact, each with two interfaces and its own orientation of the contact, which takes the strain. The learned potential PET-MAD chose each cell's endings and arrangement. Our DFT code then relaxed all but the semiconductor's middle in r²SCAN (PAW, 480 eV). A barrier joins r²SCAN's Fermi level to the bulk's HSE06 band edges through the electrostatic potential in that middle, with spin–orbit coupling in the valence edge. It is the named face's, and the interface energy is the mean of that face's and the opposite one's. The interface energy is against the bulk semiconductor and the strained contact, whose strain energy is the learned potential's, at the chemical potentials given, which are in the middle of any range that is left free, and against the pure element for any added atoms. That with no reservoir has each cell at the potentials that favour it least, of those that the two crystals allow. A relaxation has settled once its forces are under 0.12 eV/Å and the next step promises under 0.03 eV, or once they are under 0.35 eV/Å and two steps have gained under 0.03 eV.", "check_against_measurements": {"summary": "This method failed its comparison with measurements on such contacts. Against 8 published barriers of cleanly laid or reacted contacts on bare 6H-SiC, it was 0.39 eV off (root mean square), and 0.18 eV too high on average. Seven more, on oxygen-covered 3C-SiC, were 0.71 eV too low. Over all 15, the difference between two contacts was 0.51 eV off, which is worse than the 0.41 eV of predicting none, and had the right sign in only 12 of 23 pairs that differ by 0.2 eV or more. Most compounds, and interface energies, are unchecked. The calculated gaps are 0.11 to 0.14 eV under the measured ones in Hara's thesis (Kyoto University). So these values are this method's, and aren't known to be a real contact's.", "properties": {}}, "notes": ["on this polar face the barrier is rough, as the potential's slope in the semiconductor's middle is followed in a straight line to the face", "every interface is clean and at 0 K; the search lets the outer 3 to 4 Å of each crystal mix, which for a reactive metal can take up most or all of the contact, as that may be only 11 Å thick", "the search is short and can miss the lowest arrangement, and the barriers have no image lowering or band bending", "the k-mesh is shifted to leave out the zone's centre, so states at a band's very edge aren't sampled; a negative barrier means that the Fermi level lies in the band, and its size is rough", "VASP supplied the band edges' small steps from the k-mesh to the true extrema, and the spin–orbit shift", "the search could add or remove outer atoms, so the element that meets the contact needn't be the one that usually ends this face"], "electron_barrier_eV": 1.39, "hole_barrier_eV": 1.52, "hse06_band_gap_eV": 2.91, "interface_energy_J_per_m2": 1.3, "interface_energy_with_no_reservoir_J_per_m2": 2.06, "values_are": "means over the cells", "cells_without_a_result": 0, "barrier_standard_error_eV": 0.19, "barrier_standard_error_is": "from the 0.27 eV by which such a contact's cells usually scatter", "chemical_potentials_against_the_elements_eV": {"Si": -0.36, "C": -0.36, "Ta": -0.98, "Pd": -0.33}, "cells": [{"contact_face": "(001)", "contact_strains_percent": [0.5, -3.2], "area_angstrom2": 73.8, "formula": "C72Pd56Si80Ta15", "electron_barrier_eV": 1.54, "hole_barrier_eV": 1.37, "interface_energy_J_per_m2": 1.42, "rough_electron_barrier_at_the_opposite_face_eV": 1.19, "k_mesh": [6, 2, 1], "largest_force_eV_per_angstrom": 0.066, "relaxation_settled": true, "thickest_mixed_layer_angstrom": 0.1, "contact_atoms": 71, "contact_atoms_over_3.6_angstrom_from_the_semiconductors": 50, "structure_from_the_learned_potential": {"lattice_angstrom": [[0.0, 5.329, 0.0], [-13.845, -2.664, 0.0], [2.05, -1.108, 36.482]], "species": ["Ta", "Ta", "Ta", "Ta", "Ta", "Pd", "Pd", "Pd", "Pd", "Pd", "Pd", "Pd", "Pd", "Pd", "Pd", "Pd", "Pd", "Pd", "Pd", "Pd", "Si", "Si", "Si", "Pd", "Si", "Si", "Si", "Si", "Si", "C", "C", "C", "C", "C", "C", "C", "C", "C", "Si", "Si", "Si", "Si", "Si", "Si", "Si", "Si", "Si", "C", "C", "C", "C", "C", "C", "C", "C", "C", "Si", "Si", "Si", "Si", "Si", "Si", "Si", "Si", "Si", "C", "C", "C", "C", "C", "C", "C", "C", "C", "Si", "Si", "Si", "Si", "Si", "Si", "Si", "Si", "Si", "C", "C", "C", "C", "C", "C", "C", "C", "C", "Si", "Si", "Si", "Si", "Si", "Si", "Si", "Si", "Si", "C", "C", "C", "C", "C", "C", "C", "C", "C", "Si", "Si", "Si", "Si", "Si", "Si", "Si", "Si", "Si", "C", "C", "C", "C", "C", "C", "C", "C", "C", "Si", "Si", "Si", "Si", "Si", "Si", "Si", "Si", "Si", "C", "C", "C", "C", "C", "C", "C", "C", "C", "Si", "Si", "Si", "Si", "Si", "Si", "Si", "Si", "Si", "C", "C", "C", "C", "C", "C", "C", "C", "C", "Si", "Si", "Si", "Si", "Si", "Si", "Si", "Si", "Si", "Pd", "Pd", "Pd", "Pd", "Pd", "Pd", "Pd", "Pd", "Pd", "Pd", "Pd", "Pd", "Pd", "Pd", "Pd", "Ta", "Ta", "Ta", "Ta", "Ta", "Pd", "Pd", "Pd", "Pd", "Pd", "Pd", "Pd", "Pd", "Pd", "Pd", "Pd", "Pd", "Pd", "Pd", "Pd", "Ta", "Ta", "Ta", "Ta", "Ta", "Pd", "Pd", "Pd", "Pd", "Pd", "Pd", "Pd", "Pd", "Pd", "Pd"], "cartesian_positions_angstrom": [[-6.976, -1.157, -13.835], [-4.226, 1.582, -13.807], [-12.578, -1.068, -13.728], [-9.797, 1.528, -13.709], [-1.494, 4.383, -13.608], [-4.211, 4.306, -13.643], [-7.062, 1.402, -13.66], [-9.853, -1.083, -13.559], [-12.547, 1.602, -13.522], [-1.52, 1.686, -13.358], [-5.504, 2.715, -11.938], [-8.199, 3.014, -11.873], [-13.588, -2.177, -11.496], [-11.476, -0.004, -11.506], [-3.393, 0.468, -11.49], [-6.116, -0.022, -11.454], [-10.853, 2.628, -11.339], [-0.238, 3.221, -11.321], [-2.969, 3.21, -11.285], [-8.837, 0.364, -11.198], [-12.428, 1.659, -9.903], [-4.689, 4.252, -9.88], [-1.576, 4.699, -9.866], [-6.698, 2.042, -9.776], [-10.253, -1.014, -9.756], [-7.577, -1.035, -9.68], [-9.085, 2.091, -9.646], [-0.406, 1.66, -9.63], [-2.749, 1.654, -9.618], [-12.322, 1.76, -7.973], [-4.616, 4.419, -7.945], [-1.548, 4.43, -7.932], [-10.724, -0.884, -7.912], [-13.837, -0.903, -7.83], [-9.24, 1.791, -7.81], [-7.67, -0.872, -7.804], [-3.092, 1.763, -7.809], [-6.172, 1.783, -7.754], [-12.282, -0.01, -7.295], [-6.133, 0.021, -7.243], [-10.786, 2.666, -7.266], [-4.645, 2.655, -7.245], [-3.091, -0.03, -7.258], [-0.008, 5.3, -7.262], [-1.545, 2.668, -7.219], [-9.206, 0.014, -7.214], [-7.674, 2.67, -7.168], [-12.299, 0.003, -5.384], [-9.23, 0.005, -5.334], [-10.788, 2.668, -5.365], [-6.14, -0.008, -5.337], [-7.706, 2.672, -5.296], [-3.08, -0.012, -5.36], [-4.61, 2.671, -5.342], [-0.002, -0.012, -5.365], [-1.536, 2.669, -5.338], [0.007, 1.774, -4.731], [-10.769, -0.886, -4.723], [-12.309, 1.773, -4.724], [-7.685, -0.883, -4.706], [-9.24, 1.783, -4.71], [-4.615, 4.435, -4.711], [-6.151, 1.775, -4.718], [-1.542, 4.441, -4.716], [-3.082, 1.773, -4.722], [0.0, 1.776, -2.831], [-10.768, -0.888, -2.831], [-12.307, 1.776, -2.831], [-7.692, -0.888, -2.831], [-9.23, 1.776, -2.831], [-4.615, 4.441, -2.831], [-6.153, 1.776, -2.831], [-1.538, 4.441, -2.831], [-3.077, 1.776, -2.831], [-1.538, 0.888, -2.204], [-12.307, -1.776, -2.204], [0.0, 3.553, -2.204], [-9.23, -1.776, -2.204], [-10.768, 0.888, -2.204], [-6.153, 3.553, -2.204], [-7.692, 0.888, -2.204], [-3.077, 3.553, -2.204], [-4.615, 0.888, -2.204], [-1.538, 0.888, -0.317], [-12.307, -1.776, -0.317], [0.0, 3.553, -0.317], [-9.23, -1.776, -0.317], [-10.768, 0.888, -0.317], [-6.153, 3.553, -0.317], [-7.692, 0.888, -0.317], [-3.077, 3.553, -0.317], [-4.615, 0.888, -0.317], [-12.307, 0.0, 0.314], [-9.23, 0.0, 0.314], [-10.768, 2.664, 0.314], [-6.153, 0.0, 0.314], [-7.692, 2.664, 0.314], [-3.077, 0.0, 0.314], [-4.615, 2.664, 0.314], [0.0, 0.0, 0.314], [-1.538, 2.664, 0.314], [-12.307, 0.0, 2.206], [-9.23, 0.0, 2.206], [-10.768, 2.664, 2.206], [-6.153, 0.0, 2.206], [-7.692, 2.664, 2.206], [-3.077, 0.0, 2.206], [-4.615, 2.664, 2.206], [0.0, 0.0, 2.206], [-1.538, 2.664, 2.206], [-1.538, 0.888, 2.831], [-12.307, -1.776, 2.831], [0.0, 3.553, 2.831], [-9.23, -1.776, 2.831], [-10.768, 0.888, 2.831], [-6.153, 3.553, 2.831], [-7.692, 0.888, 2.831], [-3.077, 3.553, 2.831], [-4.615, 0.888, 2.831], [-1.538, 0.889, 4.721], [-12.307, -1.775, 4.722], [-0.0, 3.554, 4.721], [-9.23, -1.775, 4.721], [-10.769, 0.889, 4.72], [-6.153, 3.554, 4.721], [-7.692, 0.889, 4.719], [-3.076, 3.553, 4.722], [-4.614, 0.889, 4.72], [0.0, 1.778, 5.348], [-10.769, -0.887, 5.347], [-12.307, 1.776, 5.348], [-7.692, -0.886, 5.345], [-9.231, 1.776, 5.346], [-4.615, 4.442, 5.347], [-6.153, 1.776, 5.346], [-1.539, 4.442, 5.348], [-3.077, 1.776, 5.348], [-7.692, -0.883, 7.236], [-9.23, 1.776, 7.238], [-6.154, 1.776, 7.238], [-13.845, -0.884, 7.241], [-4.616, 4.444, 7.24], [-1.539, 4.444, 7.241], [-10.768, -0.884, 7.24], [-3.078, 1.777, 7.242], [-12.307, 1.777, 7.242], [-7.692, 2.67, 7.855], [-4.617, 2.668, 7.861], [-10.768, 2.669, 7.859], [-13.846, 2.669, 7.864], [-1.539, 2.667, 7.866], [-6.155, -0.002, 7.866], [-3.078, -0.0, 7.869], [-12.306, -0.001, 7.87], [-9.229, -0.002, 7.867], [-7.693, 2.669, 9.75], [-13.843, 2.667, 9.767], [-10.764, 2.671, 9.763], [-4.624, 2.668, 9.766], [-1.544, 2.665, 9.773], [-3.079, -0.003, 9.783], [-6.157, -0.007, 9.78], [-12.309, -0.003, 9.786], [-9.228, -0.005, 9.782], [-9.223, 1.781, 10.382], [-6.164, 1.776, 10.384], [-12.305, 1.785, 10.392], [-3.081, 1.783, 10.4], [-1.534, 4.433, 10.427], [-13.849, -0.899, 10.438], [-4.624, 4.434, 10.452], [-10.761, -0.894, 10.456], [-7.692, -0.914, 10.464], [-9.128, -0.848, 12.602], [-6.353, -0.822, 12.614], [-11.873, -0.946, 12.654], [-3.603, 4.363, 12.673], [-0.793, 1.923, 12.709], [-0.834, 4.586, 12.716], [-3.558, 1.703, 12.723], [-11.911, 1.724, 12.723], [-6.353, 1.842, 12.735], [-9.124, 1.817, 12.734], [-7.745, 3.131, 14.664], [-10.503, 0.472, 14.665], [-4.973, 0.463, 14.669], [-13.264, -2.19, 14.68], [-2.203, 3.138, 14.682], [-10.507, 3.172, 14.699], [-4.967, 3.159, 14.703], [-7.741, 0.429, 14.706], [-13.276, 0.467, 14.726], [-2.191, 0.468, 14.729], [-6.364, 1.79, 16.705], [-3.581, 4.465, 16.728], [-11.881, 1.817, 16.722], [-9.132, -0.866, 16.725], [-0.807, 1.81, 16.722], [-6.359, -0.875, 16.717], [-3.588, 1.802, 16.718], [-11.886, -0.848, 16.724], [-9.132, 1.8, 16.718], [-0.802, 4.474, 16.726], [-7.758, 0.457, 18.745], [-4.983, 3.11, 18.736], [-13.252, 0.49, 18.76], [-10.524, 3.148, 18.78], [-2.174, 0.482, 18.742], [-10.517, 0.484, 18.778], [-7.754, 3.112, 18.745], [-2.178, 3.137, 18.745], [-13.263, -2.165, 18.764], [-4.985, 0.452, 18.735], [-9.129, 1.799, 20.817], [-6.389, -0.91, 20.756], [-0.77, 4.499, 20.778], [-11.917, -0.821, 20.879], [-3.576, 1.785, 20.75], [-9.144, -0.858, 20.802], [-6.37, 1.755, 20.79], [-0.783, 1.837, 20.824], [-11.904, 1.837, 20.845], [-3.567, 4.452, 20.721]]}, "structure_relaxed_in_r2scan": {"lattice_angstrom": [[0.0, 5.329, 0.0], [-13.845, -2.664, 0.0], [2.049, -1.084, 36.471]], "species": ["Ta", "Ta", "Ta", "Ta", "Ta", "Pd", "Pd", "Pd", "Pd", "Pd", "Pd", "Pd", "Pd", "Pd", "Pd", "Pd", "Pd", "Pd", "Pd", "Pd", "Si", "Si", "Si", "Pd", "Si", "Si", "Si", "Si", "Si", "C", "C", "C", "C", "C", "C", "C", "C", "C", "Si", "Si", "Si", "Si", "Si", "Si", "Si", "Si", "Si", "C", "C", "C", "C", "C", "C", "C", "C", "C", "Si", "Si", "Si", "Si", "Si", "Si", "Si", "Si", "Si", "C", "C", "C", "C", "C", "C", "C", "C", "C", "Si", "Si", "Si", "Si", "Si", "Si", "Si", "Si", "Si", "C", "C", "C", "C", "C", "C", "C", "C", "C", "Si", "Si", "Si", "Si", "Si", "Si", "Si", "Si", "Si", "C", "C", "C", "C", "C", "C", "C", "C", "C", "Si", "Si", "Si", "Si", "Si", "Si", "Si", "Si", "Si", "C", "C", "C", "C", "C", "C", "C", "C", "C", "Si", "Si", "Si", "Si", "Si", "Si", "Si", "Si", "Si", "C", "C", "C", "C", "C", "C", "C", "C", "C", "Si", "Si", "Si", "Si", "Si", "Si", "Si", "Si", "Si", "C", "C", "C", "C", "C", "C", "C", "C", "C", "Si", "Si", "Si", "Si", "Si", "Si", "Si", "Si", "Si", "Pd", "Pd", "Pd", "Pd", "Pd", "Pd", "Pd", "Pd", "Pd", "Pd", "Pd", "Pd", "Pd", "Pd", "Pd", "Ta", "Ta", "Ta", "Ta", "Ta", "Pd", "Pd", "Pd", "Pd", "Pd", "Pd", "Pd", "Pd", "Pd", "Pd", "Pd", "Pd", "Pd", "Pd", "Pd", "Ta", "Ta", "Ta", "Ta", "Ta", "Pd", "Pd", "Pd", "Pd", "Pd", "Pd", "Pd", "Pd", "Pd", "Pd"], "cartesian_positions_angstrom": [[-6.985, -1.22, -13.847], [-4.206, 1.597, -13.82], [-12.585, -1.038, -13.707], [-9.789, 1.56, -13.738], [-1.487, 4.352, -13.638], [-4.228, 4.336, -13.618], [-7.084, 1.317, -13.598], [-9.866, -1.051, -13.537], [-12.542, 1.622, -13.507], [-1.537, 1.668, -13.346], [-5.506, 2.683, -11.957], [-8.221, 2.986, -11.868], [-13.628, -2.201, -11.465], [-11.41, 0.077, -11.516], [-3.378, 0.461, -11.462], [-6.069, -0.079, -11.435], [-10.901, 2.696, -11.359], [-0.181, 3.198, -11.349], [-2.982, 3.204, -11.301], [-8.768, 0.332, -11.229], [-12.421, 1.676, -9.876], [-4.657, 4.247, -9.848], [-1.584, 4.707, -9.885], [-6.657, 2.022, -9.783], [-10.249, -1.014, -9.758], [-7.57, -1.087, -9.682], [-9.075, 2.064, -9.665], [-0.419, 1.698, -9.614], [-2.752, 1.679, -9.599], [-12.328, 1.77, -7.966], [-4.609, 4.425, -7.938], [-1.549, 4.446, -7.94], [-10.721, -0.884, -7.919], [-13.836, -0.896, -7.825], [-9.248, 1.792, -7.821], [-7.669, -0.876, -7.811], [-3.097, 1.77, -7.799], [-6.175, 1.781, -7.747], [-12.279, -0.004, -7.298], [-6.137, 0.017, -7.243], [-10.786, 2.668, -7.262], [-4.652, 2.658, -7.239], [-3.09, -0.021, -7.247], [-0.011, 5.308, -7.255], [-1.546, 2.678, -7.22], [-9.205, 0.015, -7.222], [-7.678, 2.669, -7.178], [-12.296, 0.004, -5.382], [-9.229, 0.004, -5.336], [-10.789, 2.669, -5.362], [-6.14, -0.012, -5.336], [-7.709, 2.67, -5.301], [-3.077, -0.01, -5.352], [-4.612, 2.673, -5.337], [-0.004, -0.011, -5.36], [-1.536, 2.673, -5.338], [0.008, 1.777, -4.732], [-10.769, -0.885, -4.724], [-12.31, 1.773, -4.724], [-7.686, -0.886, -4.709], [-9.24, 1.782, -4.713], [-4.615, 4.436, -4.71], [-6.154, 1.774, -4.719], [-1.542, 4.442, -4.714], [-3.083, 1.777, -4.722], [0.0, 1.776, -2.831], [-10.768, -0.888, -2.831], [-12.307, 1.776, -2.831], [-7.692, -0.888, -2.831], [-9.23, 1.776, -2.831], [-4.615, 4.441, -2.831], [-6.153, 1.776, -2.831], [-1.538, 4.441, -2.831], [-3.077, 1.776, -2.831], [-1.538, 0.888, -2.204], [-12.307, -1.776, -2.204], [0.0, 3.553, -2.204], [-9.23, -1.776, -2.204], [-10.768, 0.888, -2.204], [-6.153, 3.553, -2.204], [-7.692, 0.888, -2.204], [-3.077, 3.553, -2.204], [-4.615, 0.888, -2.204], [-1.538, 0.888, -0.317], [-12.307, -1.776, -0.317], [0.0, 3.553, -0.317], [-9.23, -1.776, -0.317], [-10.768, 0.888, -0.317], [-6.153, 3.553, -0.317], [-7.692, 0.888, -0.317], [-3.077, 3.553, -0.317], [-4.615, 0.888, -0.317], [-12.307, 0.0, 0.314], [-9.23, 0.0, 0.314], [-10.768, 2.664, 0.314], [-6.153, 0.0, 0.314], [-7.692, 2.664, 0.314], [-3.077, 0.0, 0.314], [-4.615, 2.664, 0.314], [0.0, 0.0, 0.314], [-1.538, 2.664, 0.314], [-12.307, 0.0, 2.206], [-9.23, 0.0, 2.206], [-10.768, 2.664, 2.206], [-6.153, 0.0, 2.206], [-7.692, 2.664, 2.206], [-3.077, 0.0, 2.206], [-4.615, 2.664, 2.206], [0.0, 0.0, 2.206], [-1.538, 2.664, 2.206], [-1.538, 0.888, 2.831], [-12.307, -1.776, 2.831], [0.0, 3.553, 2.831], [-9.23, -1.776, 2.831], [-10.768, 0.888, 2.831], [-6.153, 3.553, 2.831], [-7.692, 0.888, 2.831], [-3.077, 3.553, 2.831], [-4.615, 0.888, 2.831], [-1.537, 0.883, 4.716], [-12.307, -1.782, 4.719], [-0.002, 3.548, 4.716], [-9.229, -1.783, 4.72], [-10.769, 0.882, 4.717], [-6.155, 3.546, 4.719], [-7.692, 0.881, 4.716], [-3.077, 3.547, 4.718], [-4.615, 0.882, 4.717], [-0.0, 1.771, 5.348], [-10.768, -0.894, 5.347], [-12.308, 1.768, 5.347], [-7.692, -0.894, 5.35], [-9.23, 1.767, 5.348], [-4.616, 4.434, 5.348], [-6.154, 1.767, 5.348], [-1.539, 4.435, 5.348], [-3.076, 1.769, 5.347], [-7.692, -0.901, 7.24], [-9.228, 1.758, 7.235], [-6.155, 1.757, 7.235], [-13.846, -0.899, 7.235], [-4.617, 4.428, 7.233], [-1.538, 4.429, 7.235], [-10.767, -0.901, 7.232], [-3.075, 1.762, 7.23], [-12.31, 1.762, 7.231], [-7.692, 2.65, 7.869], [-4.614, 2.648, 7.86], [-10.77, 2.648, 7.858], [-13.846, 2.654, 7.871], [-1.54, 2.653, 7.872], [-6.153, -0.02, 7.878], [-3.078, -0.016, 7.868], [-12.306, -0.017, 7.868], [-9.231, -0.02, 7.876], [-7.693, 2.645, 9.76], [-13.842, 2.654, 9.765], [-10.77, 2.642, 9.741], [-4.615, 2.641, 9.745], [-1.544, 2.653, 9.768], [-3.076, -0.021, 9.764], [-6.151, -0.023, 9.788], [-12.31, -0.02, 9.768], [-9.233, -0.023, 9.787], [-9.235, 1.763, 10.398], [-6.15, 1.762, 10.403], [-12.311, 1.763, 10.409], [-3.074, 1.759, 10.414], [-1.539, 4.421, 10.43], [-13.847, -0.91, 10.434], [-4.61, 4.403, 10.435], [-10.775, -0.928, 10.435], [-7.693, -0.933, 10.458], [-9.124, -0.801, 12.602], [-6.359, -0.783, 12.616], [-11.85, -0.918, 12.654], [-3.629, 4.394, 12.676], [-0.785, 1.948, 12.703], [-0.84, 4.613, 12.717], [-3.557, 1.732, 12.746], [-11.912, 1.748, 12.75], [-6.35, 1.881, 12.767], [-9.123, 1.863, 12.765], [-7.748, 3.177, 14.684], [-10.5, 0.498, 14.687], [-4.973, 0.487, 14.689], [-13.26, -2.157, 14.679], [-2.208, 3.164, 14.68], [-10.509, 3.199, 14.654], [-4.969, 3.181, 14.663], [-7.741, 0.474, 14.67], [-13.279, 0.498, 14.682], [-2.191, 0.495, 14.679], [-6.365, 1.821, 16.711], [-3.58, 4.491, 16.723], [-11.882, 1.849, 16.72], [-9.131, -0.831, 16.726], [-0.805, 1.837, 16.719], [-6.362, -0.844, 16.718], [-3.585, 1.827, 16.716], [-11.888, -0.818, 16.724], [-9.13, 1.834, 16.723], [-0.804, 4.502, 16.716], [-7.756, 0.486, 18.738], [-4.979, 3.132, 18.726], [-13.252, 0.51, 18.747], [-10.523, 3.178, 18.764], [-2.173, 0.501, 18.73], [-10.514, 0.519, 18.75], [-7.76, 3.144, 18.729], [-2.182, 3.164, 18.716], [-13.259, -2.15, 18.741], [-4.978, 0.469, 18.703], [-9.129, 1.836, 20.82], [-6.385, -0.891, 20.757], [-0.768, 4.519, 20.778], [-11.907, -0.795, 20.869], [-3.573, 1.799, 20.746], [-9.144, -0.824, 20.811], [-6.365, 1.773, 20.785], [-0.78, 1.86, 20.817], [-11.899, 1.867, 20.853], [-3.57, 4.469, 20.738]]}}, {"contact_face": "(112)", "contact_strains_percent": [-3.2, -5.0], "area_angstrom2": 49.2, "formula": "C54Pd35Si61Ta9", "electron_barrier_eV": 1.23, "hole_barrier_eV": 1.68, "interface_energy_J_per_m2": 1.17, "rough_electron_barrier_at_the_opposite_face_eV": 1.1, "k_mesh": [6, 4, 1], "largest_force_eV_per_angstrom": 0.049, "relaxation_settled": true, "thickest_mixed_layer_angstrom": 0.6, "contact_atoms": 44, "contact_atoms_over_3.6_angstrom_from_the_semiconductors": 28, "structure_from_the_learned_potential": {"lattice_angstrom": [[0.0, 5.329, 0.0], [-9.23, 0.0, 0.0], [0.654, -0.005, 38.213]], "species": ["Pd", "Ta", "Ta", "Pd", "Pd", "Pd", "Pd", "Pd", "Pd", "Pd", "Pd", "Pd", "Pd", "Si", "Si", "Si", "Si", "Si", "Si", "C", "C", "C", "C", "C", "C", "Si", "Si", "Si", "Si", "Si", "Si", "C", "C", "C", "C", "C", "C", "Si", "Si", "Si", "Si", "Si", "Si", "C", "C", "C", "C", "C", "C", "Si", "Si", "Si", "Si", "Si", "Si", "C", "C", "C", "C", "C", "C", "Si", "Si", "Si", "Si", "Si", "Si", "C", "C", "C", "C", "C", "C", "Si", "Si", "Si", "Si", "Si", "Si", "C", "C", "C", "C", "C", "C", "Si", "Si", "Si", "Si", "Si", "Si", "C", "C", "C", "C", "C", "C", "Si", "Si", "Si", "Si", "Si", "Si", "C", "C", "C", "C", "C", "C", "Si", "Si", "Si", "Si", "Si", "Si", "C", "C", "C", "C", "C", "C", "Si", "Si", "Si", "Si", "Si", "Si", "Pd", "Pd", "Pd", "Pd", "Pd", "Pd", "Ta", "Si", "Pd", "Pd", "Pd", "Pd", "Pd", "Ta", "Pd", "Ta", "Pd", "Pd", "Ta", "Ta", "Pd", "Pd", "Pd", "Pd", "Pd", "Pd", "Ta", "Ta", "Pd", "Pd", "Pd", "Pd"], "cartesian_positions_angstrom": [[-6.068, 1.643, -16.27], [-3.766, 3.016, -16.199], [-8.44, 3.017, -16.174], [-8.449, 0.342, -16.078], [-3.701, 0.291, -16.124], [-1.488, 1.729, -16.057], [-6.099, 4.3, -15.97], [-1.471, 4.31, -15.102], [-4.26, 4.308, -13.779], [-8.03, 4.283, -13.758], [-9.176, 1.665, -13.685], [-3.135, 1.673, -13.692], [-6.14, 2.119, -13.675], [-1.543, 0.596, -12.296], [-7.487, 0.774, -12.272], [-4.808, 0.775, -12.266], [-6.144, 3.945, -12.263], [-0.36, 3.552, -12.232], [-2.728, 3.551, -12.235], [-1.54, 0.863, -10.401], [-6.153, 3.576, -10.4], [-7.69, 0.896, -10.398], [-4.616, 0.896, -10.394], [-0.012, 3.548, -10.373], [-3.068, 3.549, -10.373], [-0.007, 1.765, -9.778], [-3.071, 1.767, -9.774], [-6.154, 1.795, -9.775], [-7.699, 4.444, -9.765], [-4.609, 4.444, -9.761], [-1.54, 4.436, -9.712], [-6.154, 1.782, -7.886], [-3.075, 1.77, -7.881], [-0.003, 1.77, -7.883], [-7.696, 4.442, -7.878], [-4.613, 4.442, -7.876], [-1.54, 4.44, -7.846], [-6.155, 0.002, -7.243], [-7.695, 2.664, -7.242], [-4.614, 2.664, -7.241], [-1.539, 2.658, -7.232], [-3.08, 0.0, -7.226], [-9.229, 0.0, -7.227], [-6.155, 5.33, -5.351], [-7.694, 2.665, -5.35], [-3.08, 5.33, -5.34], [-4.616, 2.664, -5.35], [0.001, 0.0, -5.341], [-1.539, 2.661, -5.343], [-7.691, 4.44, -4.718], [0.0, 1.776, -4.716], [-4.617, 4.44, -4.718], [-6.154, 1.777, -4.72], [-1.539, 4.44, -4.717], [-3.078, 1.777, -4.715], [-7.692, 4.441, -2.831], [0.0, 1.776, -2.831], [-4.615, 4.441, -2.831], [-6.153, 1.776, -2.831], [-1.538, 4.441, -2.831], [-3.077, 1.776, -2.831], [0.0, 3.553, -2.204], [-1.538, 0.888, -2.204], [-6.153, 3.553, -2.204], [-7.692, 0.888, -2.204], [-3.077, 3.553, -2.204], [-4.615, 0.888, -2.204], [0.0, 3.553, -0.317], [-1.538, 0.888, -0.317], [-6.153, 3.553, -0.317], [-7.692, 0.888, -0.317], [-3.077, 3.553, -0.317], [-4.615, 0.888, -0.317], [-6.153, 5.329, 0.314], [-7.692, 2.664, 0.314], [-3.077, 5.329, 0.314], [-4.615, 2.664, 0.314], [0.0, 0.0, 0.314], [-1.538, 2.664, 0.314], [-6.153, 5.329, 2.206], [-7.692, 2.664, 2.206], [-3.077, 5.329, 2.206], [-4.615, 2.664, 2.206], [0.0, 0.0, 2.206], [-1.538, 2.664, 2.206], [0.0, 3.553, 2.831], [-1.538, 0.888, 2.831], [-6.153, 3.553, 2.831], [-7.692, 0.888, 2.831], [-3.077, 3.553, 2.831], [-4.615, 0.888, 2.831], [0.001, 3.552, 4.718], [-1.541, 0.891, 4.723], [-6.153, 3.553, 4.721], [-7.688, 0.891, 4.724], [-3.078, 3.553, 4.72], [-4.616, 0.887, 4.727], [-7.692, 4.441, 5.342], [0.001, 1.776, 5.344], [-4.616, 4.436, 5.35], [-6.149, 1.781, 5.354], [-1.538, 4.44, 5.339], [-3.082, 1.781, 5.35], [-1.539, 4.439, 7.225], [-7.69, 4.442, 7.229], [-9.228, 1.772, 7.236], [-4.618, 4.435, 7.248], [-3.085, 1.784, 7.249], [-6.146, 1.787, 7.256], [-3.075, 5.33, 7.847], [-9.23, 5.319, 7.85], [-1.536, 2.664, 7.853], [-6.157, 5.334, 7.858], [-7.695, 2.669, 7.863], [-4.613, 2.671, 7.91], [-3.075, 5.331, 9.722], [-6.16, 0.01, 9.74], [-1.534, 2.654, 9.752], [-7.702, 2.667, 9.765], [-0.006, 5.296, 9.76], [-4.611, 2.668, 9.895], [-9.229, 1.753, 10.356], [-1.567, 4.429, 10.396], [-7.674, 4.445, 10.421], [-4.613, 4.506, 10.423], [-3.038, 1.738, 10.443], [-6.192, 1.76, 10.458], [-9.164, 0.64, 12.477], [-4.567, 0.185, 12.661], [-2.04, 4.254, 12.71], [-7.08, 4.265, 12.742], [-2.327, 1.653, 12.744], [-6.768, 1.672, 12.769], [-4.556, 2.953, 12.822], [-9.202, 3.002, 13.07], [-5.38, 4.3, 15.064], [-0.763, 1.639, 15.102], [-5.342, 1.62, 15.112], [-0.73, 4.325, 15.129], [-3.046, 2.994, 15.072], [-3.066, 0.304, 15.074], [-7.662, 2.95, 15.139], [-7.68, 0.311, 15.139], [-1.55, 0.308, 17.406], [-6.169, 0.3, 17.422], [-6.178, 2.969, 17.413], [-1.552, 2.974, 17.436], [-8.492, 1.633, 17.475], [-3.856, 1.641, 17.425], [-8.481, 4.297, 17.49], [-3.863, 4.301, 17.4], [-0.057, 2.994, 19.832], [-4.663, 2.998, 19.74], [-4.638, 0.302, 19.811], [-0.052, 0.296, 19.915], [-6.958, 4.324, 19.792], [-2.338, 4.313, 19.736], [-6.978, 1.642, 19.729], [-2.34, 1.64, 19.745]]}, "structure_relaxed_in_r2scan": {"lattice_angstrom": [[0.0, 5.329, 0.0], [-9.23, 0.0, 0.0], [0.658, -0.026, 38.214]], "species": ["Pd", "Ta", "Ta", "Pd", "Pd", "Pd", "Pd", "Pd", "Pd", "Pd", "Pd", "Pd", "Pd", "Si", "Si", "Si", "Si", "Si", "Si", "C", "C", "C", "C", "C", "C", "Si", "Si", "Si", "Si", "Si", "Si", "C", "C", "C", "C", "C", "C", "Si", "Si", "Si", "Si", "Si", "Si", "C", "C", "C", "C", "C", "C", "Si", "Si", "Si", "Si", "Si", "Si", "C", "C", "C", "C", "C", "C", "Si", "Si", "Si", "Si", "Si", "Si", "C", "C", "C", "C", "C", "C", "Si", "Si", "Si", "Si", "Si", "Si", "C", "C", "C", "C", "C", "C", "Si", "Si", "Si", "Si", "Si", "Si", "C", "C", "C", "C", "C", "C", "Si", "Si", "Si", "Si", "Si", "Si", "C", "C", "C", "C", "C", "C", "Si", "Si", "Si", "Si", "Si", "Si", "C", "C", "C", "C", "C", "C", "Si", "Si", "Si", "Si", "Si", "Si", "Pd", "Pd", "Pd", "Pd", "Pd", "Pd", "Ta", "Si", "Pd", "Pd", "Pd", "Pd", "Pd", "Ta", "Pd", "Ta", "Pd", "Pd", "Ta", "Ta", "Pd", "Pd", "Pd", "Pd", "Pd", "Pd", "Ta", "Ta", "Pd", "Pd", "Pd", "Pd"], "cartesian_positions_angstrom": [[-6.049, 1.612, -16.27], [-3.744, 2.998, -16.188], [-8.407, 2.984, -16.151], [-8.422, 0.327, -16.099], [-3.699, 0.278, -16.168], [-1.476, 1.682, -16.014], [-6.072, 4.277, -15.992], [-1.435, 4.299, -15.232], [-4.229, 4.303, -13.782], [-8.056, 4.302, -13.741], [-9.123, 1.652, -13.699], [-3.197, 1.645, -13.695], [-6.155, 2.138, -13.674], [-1.546, 0.723, -12.279], [-7.478, 0.796, -12.256], [-4.833, 0.779, -12.253], [-6.14, 3.952, -12.267], [-0.361, 3.497, -12.23], [-2.729, 3.497, -12.234], [-1.542, 0.866, -10.383], [-6.154, 3.58, -10.399], [-7.689, 0.898, -10.387], [-4.622, 0.896, -10.384], [-0.014, 3.55, -10.37], [-3.07, 3.551, -10.371], [-0.005, 1.77, -9.77], [-3.078, 1.771, -9.77], [-6.155, 1.797, -9.769], [-7.698, 4.446, -9.764], [-4.612, 4.447, -9.759], [-1.542, 4.434, -9.714], [-6.155, 1.786, -7.879], [-3.078, 1.774, -7.875], [-0.002, 1.773, -7.876], [-7.696, 4.443, -7.875], [-4.613, 4.443, -7.872], [-1.54, 4.44, -7.845], [-6.155, 0.004, -7.245], [-7.695, 2.666, -7.241], [-4.615, 2.666, -7.24], [-1.54, 2.659, -7.233], [-3.08, 0.002, -7.23], [-9.229, 0.002, -7.231], [-6.154, 5.331, -5.35], [-7.693, 2.666, -5.347], [-3.079, 5.331, -5.341], [-4.615, 2.666, -5.346], [0.0, 0.002, -5.341], [-1.539, 2.663, -5.342], [-7.692, 4.442, -4.718], [-0.0, 1.777, -4.716], [-4.617, 4.442, -4.718], [-6.154, 1.777, -4.72], [-1.539, 4.441, -4.717], [-3.078, 1.777, -4.716], [-7.692, 4.441, -2.831], [0.0, 1.776, -2.831], [-4.615, 4.441, -2.831], [-6.153, 1.776, -2.831], [-1.538, 4.441, -2.831], [-3.077, 1.776, -2.831], [0.0, 3.553, -2.204], [-1.538, 0.888, -2.204], [-6.153, 3.553, -2.204], [-7.692, 0.888, -2.204], [-3.077, 3.553, -2.204], [-4.615, 0.888, -2.204], [0.0, 3.553, -0.317], [-1.538, 0.888, -0.317], [-6.153, 3.553, -0.317], [-7.692, 0.888, -0.317], [-3.077, 3.553, -0.317], [-4.615, 0.888, -0.317], [-6.153, 5.329, 0.314], [-7.692, 2.664, 0.314], [-3.077, 5.329, 0.314], [-4.615, 2.664, 0.314], [0.0, 0.0, 0.314], [-1.538, 2.664, 0.314], [-6.153, 5.329, 2.206], [-7.692, 2.664, 2.206], [-3.077, 5.329, 2.206], [-4.615, 2.664, 2.206], [0.0, 0.0, 2.206], [-1.538, 2.664, 2.206], [0.0, 3.553, 2.831], [-1.538, 0.888, 2.831], [-6.153, 3.553, 2.831], [-7.692, 0.888, 2.831], [-3.077, 3.553, 2.831], [-4.615, 0.888, 2.831], [0.001, 3.556, 4.716], [-1.541, 0.895, 4.72], [-6.153, 3.557, 4.718], [-7.687, 0.894, 4.721], [-3.079, 3.557, 4.717], [-4.616, 0.89, 4.725], [-7.691, 4.446, 5.343], [0.002, 1.78, 5.342], [-4.617, 4.44, 5.352], [-6.148, 1.787, 5.355], [-1.538, 4.445, 5.338], [-3.083, 1.786, 5.349], [-1.539, 4.448, 7.219], [-7.69, 4.451, 7.229], [-9.227, 1.78, 7.228], [-4.617, 4.446, 7.246], [-3.085, 1.794, 7.243], [-6.146, 1.798, 7.254], [-3.075, 5.342, 7.85], [-9.232, 5.329, 7.854], [-1.535, 2.673, 7.85], [-6.155, 5.347, 7.866], [-7.695, 2.68, 7.867], [-4.613, 2.683, 7.916], [-3.072, 5.349, 9.719], [-6.156, 0.033, 9.74], [-1.529, 2.674, 9.736], [-7.701, 2.69, 9.762], [-0.007, 5.314, 9.761], [-4.609, 2.69, 9.889], [-9.228, 1.781, 10.342], [-1.571, 4.443, 10.405], [-7.669, 4.468, 10.433], [-4.61, 4.531, 10.42], [-3.032, 1.76, 10.434], [-6.196, 1.782, 10.469], [-9.17, 0.621, 12.42], [-4.578, 0.123, 12.698], [-2.056, 4.23, 12.73], [-7.13, 4.194, 12.759], [-2.339, 1.641, 12.742], [-6.78, 1.598, 12.8], [-4.592, 2.894, 12.736], [-9.227, 2.976, 13.064], [-5.388, 4.255, 15.038], [-0.77, 1.61, 15.053], [-5.338, 1.588, 15.091], [-0.729, 4.291, 15.115], [-3.044, 2.969, 15.057], [-3.066, 0.268, 15.042], [-7.67, 2.92, 15.173], [-7.682, 0.284, 15.112], [-1.55, 0.289, 17.373], [-6.174, 0.268, 17.396], [-6.172, 2.944, 17.409], [-1.545, 2.948, 17.407], [-8.493, 1.608, 17.49], [-3.859, 1.62, 17.42], [-8.486, 4.27, 17.524], [-3.858, 4.276, 17.387], [-0.051, 2.991, 19.916], [-4.646, 2.976, 19.749], [-4.62, 0.28, 19.792], [-0.046, 0.288, 19.918], [-6.946, 4.298, 19.8], [-2.321, 4.292, 19.708], [-6.965, 1.621, 19.72], [-2.317, 1.625, 19.72]]}}], "notes_on_the_results": {"notes": ["the search could add or remove atoms at the chemical potentials given, as if from a reservoir, and the interface energy includes what that gained; had the two crystals been their only source, with pure elements left over, the same cells would give 2.06 J/m², or less if those elements reacted in turn"]}, "run_times": ["structure search with the learned potential PET-MAD, 3 runs (126 to 223 atoms): 601 to 940 s each on 16 vCPUs (AMD EPYC).", "r²SCAN relaxation in our DFT code, 2 runs (159 to 223 atoms): 388 to 609 s each on 16 vCPUs (AMD EPYC, Intel Xeon).", "r²SCAN single point in our DFT code (223 atoms): 902 s on 16 vCPUs (AMD EPYC).", "r²SCAN single point in our DFT code (159 atoms): 215 s on 16 vCPUs (AMD EPYC)."]}